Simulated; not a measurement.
{"formula": "FeTe2O5Br", "space_group": "P2_1/c", "property": "sound speeds, the Debye temperature, and rough estimates of the thermal conductivity", "method": {"name": "Christoffel's equation for sound, starting from the crystal as relaxed in revTPSS", "program": "VASP 6.6.1", "in_general": "The elastic constants, from strained cells in the ground state's own method, give the speeds and the Debye temperature. Cahill's model gives the conductivity of a glass, and Slack's formula a rough one for the crystal, with no scattering calculated and the anharmonicity guessed from Poisson's ratio. In our test on 51 measured crystals, with r²SCAN's elastic constants, Slack's was typically off by a factor of 2.6, either way. The ground state's own program gives the stresses. Our own scripts fit the elastic constants to them, and apply the published formulas."}, "structure": {"cell": {"a": 13.489, "b": 6.63, "c": 14.258, "beta": 108.03}, "sites": [["Fe", "4e", 0.0629, 0.2061, 0.1459], ["Fe", "4e", 0.1159, 0.0032, 0.4753], ["Te", "4e", 0.1119, 0.6872, 0.2147], ["Te", "4e", 0.1957, 0.5198, 0.5235], ["Te", "4e", 0.2813, 0.2137, 0.3628], ["Te", "4e", 0.3573, 0.036, 0.6424], ["Br", "4e", 0.3827, 0.6415, 0.7756], ["Br", "4e", 0.4302, 0.7089, 0.0418], ["O", "4e", 0.0117, 0.2442, 0.2548], ["O", "4e", 0.0372, 0.5118, 0.1038], ["O", "4e", 0.0879, 0.7044, 0.4481], ["O", "4e", 0.1006, 0.5756, 0.6359], ["O", "4e", 0.1098, 0.215, 0.0198], ["O", "4e", 0.1863, 0.0155, 0.3779], ["O", "4e", 0.2125, 0.224, 0.7256], ["O", "4e", 0.2088, 0.0491, 0.8924], ["O", "4e", 0.2248, 0.5944, 0.0942], ["O", "4e", 0.3277, 0.2377, 0.5449]], "relaxed_in": "revTPSS", "starting_structure": "a measured one from the Crystallography Open Database"}, "values": {"longitudinal_sound_speed_of_a_polycrystal_in_km/s": null, "shear_sound_speed_of_a_polycrystal_in_km/s": null, "Debye_mean_of_the_sound_speeds_in_km/s": null, "highest_sound_speed_in_any_direction_in_km/s": null, "lowest_sound_speed_in_any_direction_in_km/s": null, "acoustic_impedance_of_a_polycrystal_in_MRayl": null, "Debye_temperature_from_the_elastic_constants_in_K": null, "least_lattice_thermal_conductivity_at_300_K_by_Cahill's_model_in_W/(m_K)": null, "lattice_thermal_conductivity_at_300_K_by_Slack's_formula_in_W/(m_K)": null}, "notes_on_the_results": {"notes": ["Sound, from the elastic constants by VASP's revTPSS: not settled, since a strained cell's calculation failed."]}, "run_times": {"this_calculation": ["The learned potential PET-OMat, finite-difference Hessian to precondition DFT's relaxation, 5 runs (72 atoms): 42 to 61 s each on 4 vCPUs, summing to 4.5 min.", "VASP, revTPSS relaxation in a fixed cell for the elastic constants, 4 runs (72 atoms, 24 k-points, spin-polarised): from 4.5 h (5 steps) to 7.7 h (10 steps) on 32 vCPUs, summing to 22 h.", "VASP, revTPSS relaxation in a fixed cell for the elastic constants, unfinished (72 atoms, 24 k-points, spin-polarised): 10 h on 32 vCPUs (AMD EPYC).", "Together these used 1037 vCPU-hours."]}}